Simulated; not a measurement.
{"formula": "CeC9H2O8N·4H2O", "space_group": "P-1", "property": "a calculation that gave no result", "of": {"calculation": "an absorption spectrum", "settings": {"gap": "HSE06", "wavelength": 589, "thickness": 500}}, "method": {"name": "an absorption spectrum, for the crystal as relaxed in r²SCAN+rVV10", "program": "dft"}, "notes": ["The remaining notes are on the crystal's structure and ground state.", "r²SCAN leaves the 4f electron of trivalent Ce at the Fermi level, which can make an insulator a metal. A partly filled 4f shell has several states in r²SCAN, and a calculation can end in one that is up to 0.1 eV per atom above the lowest.", "Beside the open 4f shell of trivalent Ce, Eu or Yb, the gap in r²SCAN+rVV10 usually opens at the 4f levels, and was 4 to 8 times too narrow in our tests on five oxides.", "r²SCAN+rVV10 can choose the wrong magnetic order, or give one to a crystal that really has none."], "caution": "The crystal's structure or ground state is in some doubt; see the notes after the results.", "structure": {"cell": {"a": 8.209, "b": 8.991, "c": 9.442, "alpha": 97.27, "beta": 115.79, "gamma": 93.74}, "sites": [["N", "2i", 0.2249, 0.0817, 0.4724], ["H", "2i", 0.0826, 0.7347, 0.0549], ["H", "2i", 0.0972, 0.3195, 0.9414], ["H", "2i", 0.1166, 0.509, 0.6775], ["H", "2i", 0.2298, 0.6004, 0.8518], ["H", "2i", 0.3219, 0.7618, 0.7186], ["H", "2i", 0.3192, 0.0705, 0.0754], ["H", "2i", 0.3928, 0.7161, 0.0996], ["H", "2i", 0.4026, 0.4772, 0.1499], ["H", "2i", 0.4849, 0.498, 0.3306], ["H", "2i", 0.458, 0.3425, 0.9427], ["Ce", "2i", 0.1705, 0.3043, 0.3058], ["C", "2i", 0.1723, 0.2537, 0.6598], ["C", "2i", 0.2162, 0.101, 0.6109], ["C", "2i", 0.2242, 0.9943, 0.8524], ["C", "2i", 0.2507, 0.9873, 0.7045], ["C", "2i", 0.271, 0.9535, 0.421], ["C", "2i", 0.2868, 0.9492, 0.2686], ["C", "2i", 0.2964, 0.8528, 0.6503], ["C", "2i", 0.308, 0.8342, 0.5066], ["C", "2i", 0.3519, 0.684, 0.4511], ["O", "2i", 0.0426, 0.3125, 0.0143], ["O", "2i", 0.0925, 0.9161, 0.8474], ["O", "2i", 0.1238, 0.6011, 0.7494], ["O", "2i", 0.1763, 0.2816, 0.7937], ["O", "2i", 0.1407, 0.3442, 0.5609], ["O", "2i", 0.2213, 0.5794, 0.3913], ["O", "2i", 0.2858, 0.075, 0.2198], ["O", "2i", 0.3026, 0.8262, 0.2021], ["O", "2i", 0.35, 0.0768, 0.9812], ["O", "2i", 0.4188, 0.6293, 0.0426], ["O", "2i", 0.4214, 0.4192, 0.2357], ["O", "2i", 0.4866, 0.3302, 0.5242]], "relaxed_in": "r²SCAN+rVV10", "starting_structure": "a measured one from the Crystallography Open Database"}, "ground_state": {"method": "r²SCAN+rVV10", "program": "dft", "energy_above_hull_meV_per_atom": 106, "magnetic_order": "antiferromagnetic", "kind_of_order_is_decided_in_this_method": false}, "notes_on_the_results": {"notes": ["The electrons settled in another state when the spectrum was calculated.", "The remaining notes are on the crystal's structure and ground state.", "The crystal's relaxation moved far from the starting structure.", "The magnetic order is undecided, since the lowest states are too close to rank with confidence."]}, "run_times": {"this_calculation": ["r²SCAN+rVV10 single point with independent-particle optics, with its SCF unconverged, 2 runs (66 atoms, 72 k-points, 178 empty bands, spin-polarised): 22 to 51 min each on 16 vCPUs (AMD EPYC).", "r²SCAN+rVV10 single point with independent-particle optics (66 atoms, 72 k-points, 178 empty bands, k·p interpolation between the k-points, spin-polarised): 96 min on 32 vCPUs (Intel Xeon).", "Together these used 71 vCPU-hours."]}}